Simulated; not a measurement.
{"formula": "BaCuAs2O7", "space_group": "P2_1/c", "property": "electric field gradients and quadrupole couplings", "method": {"name": "r²SCAN+U (U = 3 eV on Cu)", "program": "dft", "known_error": "In our tests on 74 crystals, none a known magnet or with a U, 83 quadrupole couplings lay typically 10% from the measured ones, but small ones can be far off, and in four salts with nearly degenerate d orbitals Fe's Mössbauer splittings were mostly 1.6 to 3 times too large."}, "notes": ["The gradients are for atoms at rest. Vzz is the tensor's principal value of largest size. A coupling is the size of eQVzz/h, for the isotope's tabulated quadrupole moment Q (Stone, IAEA, INDC(NDS)-0833, 2021). A site's number counts its element's sites in the structure's order.", "The gradients are those of the magnetic state, whose order, uneven filling of the orbitals or slight distortion can give a site a gradient or an asymmetry that the structure's symmetry forbids. Where it makes a site's atoms differ, the largest is given. An NQR line leaves out the hyperfine field of that order, which would split it.", "The remaining notes are on the crystal's structure and ground state.", "In our tests on ten oxides and oxychlorides of divalent Cu, the gap in r²SCAN with a U missed measured ones by 0.4 eV on average, and was from 1.0 too narrow to 0.4 too wide.", "r²SCAN+U can choose the wrong magnetic order, or give one to a crystal that really has none."], "caution": "Some of these results are doubtful; see the notes after them.", "values": {"sites": {"Ba": {"Vzz_1e21_V_per_m2": -6.21, "asymmetry": 0.97, "isotope": "137Ba", "quadrupole_coupling_size_MHz": 35.4, "highest_NQR_line_MHz": 20.3}, "Cu": {"Vzz_1e21_V_per_m2": -15.5, "asymmetry": 0.07, "Vzz_axis": "at 77° to its shortest bond (to O)", "isotope": "63Cu", "quadrupole_coupling_size_MHz": 82.3, "highest_NQR_line_MHz": 41.2}, "As1": {"Vzz_1e21_V_per_m2": 12.9, "asymmetry": 0.58, "isotope": "75As", "quadrupole_coupling_size_MHz": 97.2, "highest_NQR_line_MHz": 51.3}, "As2": {"Vzz_1e21_V_per_m2": 9.63, "asymmetry": 0.61, "isotope": "75As", "quadrupole_coupling_size_MHz": 72.4, "highest_NQR_line_MHz": 38.4}, "O1": {"Vzz_1e21_V_per_m2": 13.9, "asymmetry": 0.14, "isotope": "17O", "quadrupole_coupling_size_MHz": 8.61, "highest_NQR_line_MHz": 2.57}, "O2": {"Vzz_1e21_V_per_m2": 13.2, "asymmetry": 0.03, "isotope": "17O", "quadrupole_coupling_size_MHz": 8.15, "highest_NQR_line_MHz": 2.44}, "O3": {"Vzz_1e21_V_per_m2": 12.8, "asymmetry": 0.38, "isotope": "17O", "quadrupole_coupling_size_MHz": 7.93, "highest_NQR_line_MHz": 2.32}, "O4": {"Vzz_1e21_V_per_m2": 14.4, "asymmetry": 0.71, "isotope": "17O", "quadrupole_coupling_size_MHz": 8.89, "highest_NQR_line_MHz": 2.47}, "O5": {"Vzz_1e21_V_per_m2": 12.0, "asymmetry": 0.58, "isotope": "17O", "quadrupole_coupling_size_MHz": 7.42, "highest_NQR_line_MHz": 2.1}, "O6": {"Vzz_1e21_V_per_m2": 13.2, "asymmetry": 0.58, "isotope": "17O", "quadrupole_coupling_size_MHz": 8.18, "highest_NQR_line_MHz": 2.32}, "O7": {"Vzz_1e21_V_per_m2": 13.7, "asymmetry": 0.42, "isotope": "17O", "quadrupole_coupling_size_MHz": 8.51, "highest_NQR_line_MHz": 2.47}}}, "structure": {"cell": {"a": 5.781, "b": 8.464, "c": 14.185, "beta": 112.69}, "sites": [["Ba", "4e", -0.0018, 0.1511, 0.2134], ["Cu", "4e", 0.333, 0.6406, 0.6203], ["As", "4e", 0.336, 0.1827, 0.0071], ["As", "4e", 0.4035, 0.0336, 0.6557], ["O", "4e", 0.0981, 0.1593, 0.896], ["O", "4e", 0.1597, 0.0593, 0.6877], ["O", "4e", 0.305, 0.0916, 0.1079], ["O", "4e", 0.3307, 0.1136, 0.5339], ["O", "4e", 0.3349, 0.6241, 0.7624], ["O", "4e", 0.3705, 0.6491, 0.4881], ["O", "4e", 0.4895, 0.6535, 0.1496]], "relaxed_in": "r²SCAN+U (U = 3 eV on Cu)", "starting_structure": "a calculated one from the Materials Project"}, "ground_state": {"method": "r²SCAN+U", "program": "dft", "energy_above_hull_meV_per_atom": 0, "magnetic_order": "antiferromagnetic"}, "notes_on_the_results": {"notes": ["Among the atoms of Cu, Vzz lies along 2 different directions.", "By Löwdin's projections, Cu's d orbitals hold 9.24 electrons, and dxy + dx²−y² − (dxz + dyz)/2 − dz² is −0.68, with z along the axis of Vzz. These counts move charge from anions to cations, so they compare only between sites with like neighbours, and to about 0.03 electron. A positive imbalance makes Vzz more positive, but uneven p orbitals, which aren't counted, often outweigh it.", "Where the asymmetry is near 1, Vzz's sign and axis say little.", "The remaining notes are on the crystal's structure and ground state.", "The electrons with a U may settle in several states, and this is the lowest that a search found in this cell."]}, "run_times": {"this_property": ["r²SCAN+U single point with electric field gradients (44 atoms, 60 k-points, spin-polarised): 2.3 min on 16 vCPUs (AMD EPYC).", "r²SCAN+U single point (44 atoms, 60 k-points, spin-polarised): 2.4 min on 16 vCPUs (AMD EPYC).", "Together these used 74 vCPU-minutes."]}}